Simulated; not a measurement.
{"formula": "Zr2Ru5SiB2", "space_group": "P4/mbm", "property": "electric field gradients and quadrupole couplings", "method": {"name": "r²SCAN", "program": "dft", "known_error": "In our tests on 74 crystals, 83 quadrupole couplings of various elements lay typically 10% from the measured ones, and within 25% four times in five, though small ones can be far off."}, "notes": ["The gradients are for atoms at rest. Vzz is the tensor's principal value of largest size. A coupling is the size of eQVzz/h, for the isotope's tabulated quadrupole moment Q (Stone, IAEA, INDC(NDS)-0833, 2021). A site's number counts its element's sites in the structure's order."], "caution": "Some of these results are doubtful; see the notes after them.", "values": {"sites": {"Zr": {"Vzz_1e21_V_per_m2": -7.03, "asymmetry": 0.64, "isotope": "91Zr", "quadrupole_coupling_size_MHz": 29.9, "highest_NQR_line_MHz": 8.4}, "Ru1": {"Vzz_1e21_V_per_m2": -6.7, "asymmetry": 0.1, "isotope": "101Ru", "quadrupole_coupling_size_MHz": 74.5, "highest_NQR_line_MHz": 22.3}, "Ru2": {"Vzz_1e21_V_per_m2": -3.36, "asymmetry": 0.97, "isotope": "101Ru", "quadrupole_coupling_size_MHz": 37.4, "highest_NQR_line_MHz": 9.93}, "Si": {"Vzz_1e21_V_per_m2": 2.68, "asymmetry": 0.0}, "B": {"Vzz_1e21_V_per_m2": 0.04}}}, "structure": {"cell": {"a": 9.274, "c": 3.034}, "sites": [["Zr", "4g", 0.1754, 0.6754, 0], ["Ru", "2c", 0, 0.5, 0.5], ["Ru", "8j", 0.0688, 0.2115, 0.5], ["Si", "2a", 0, 0, 0], ["B", "4g", 0.3759, 0.8759, 0]], "relaxed_in": "r²SCAN", "starting_structure": "a calculated one from the Alexandria database"}, "ground_state": {"method": "r²SCAN", "program": "dft", "energy_above_hull_meV_per_atom": 0, "magnetic_order": "none"}, "notes_on_the_results": {"notes": ["By Löwdin's projections, B's p orbital along the axis of Vzz holds 0.89 electrons, and the two across it 0.86 each on average. These counts move charge from anions to cations, so they compare only between sites with like neighbours, and to about 0.03 electron. In our tests an imbalance of under 0.2 electron followed the gradient poorly.", "At Zr, Ru1, Ru2 and Si, a coarser mesh of k-points may change the gradient by up to a quarter, or by 0.04 × 10²¹ V/m² where it is small.", "At B the asymmetry comes out as 0.52, with Vzz at right angles to c, and 11B's coupling and highest NQR line as 0.036 and 0.019 MHz. Only Vzz is given as a value, and it shows only that the gradient is near zero, since in a metal so small a one may be mostly the k-mesh's noise.", "Where the asymmetry is near 1, Vzz's sign and axis say little."]}, "run_times": {"this_property": ["r²SCAN single point with electric field gradients, 2 runs (20 atoms): 12 s (352 k-points) and 16 s (700 k-points) on 16 vCPUs (AMD EPYC).", "r²SCAN single point (20 atoms, 352 k-points): 15 s on 16 vCPUs (AMD EPYC).", "Together these used 11 vCPU-minutes."]}}